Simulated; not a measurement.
{"formula": "AgGaSe2", "space_group": "I-42d", "property": "self-trapping of a carrier as a small polaron", "of": {"carrier": "hole"}, "method": {"name": "r²SCAN supercell at one k-point, searched from several distortions in PBEsol, with the carrier's self-interaction avoided by taking its energy from an orbital of the distorted, neutral cell and its forces from a run with a twentieth of it", "program": "VASP 6.6.1, with our DFT code for the permittivities", "known_error": "In 34 cases in oxides and halides, of which only three were free holes, it agreed with measurement on whether a carrier traps itself."}, "notes": ["A starting distortion around a single atom was calculated for Se and Ag, and for no other element.", "The remaining notes are on the crystal's structure and ground state.", "r²SCAN puts Cu's and Ag's filled d levels too high, so such a compound's gap is typically 0.6 to 1.1 eV too narrow, and can close."], "structure": {"cell": {"a": 6.016, "c": 10.995}, "sites": [["Ag", "4a", 0, 0, 0], ["Ga", "4b", 0, 0, 0.5], ["Se", "8d", 0.2823, 0.25, 0.125]], "relaxed_in": "r²SCAN", "starting_structure": "a measured one from the Crystallography Open Database"}, "values": {"trapping_energy_eV": 0.0}, "ground_state": {"method": "r²SCAN", "program": "our DFT code", "energy_above_hull_meV_per_atom": 0, "magnetic_order": "none"}, "notes_on_the_results": {"notes": ["The supercell has 48 atoms, and its images lie 11.0 Å apart. In that cell, at one mean-value k-point, away from Γ, VASP relaxed four starting distortions with PBEsol, in which none bound the hole, and then the likeliest of them with r²SCAN. In r²SCAN, at that k-point, the undistorted cell's highest filled orbital is 56% on Se and 39% on Ag, counting only what lies within spheres about the atoms.", "No self-trapped hole was found. From the likeliest starting structure it spread too far to count as localised in both functionals, even when the forces that it exerts on the atoms were artificially increased. So the trapping energy is given as 0. A large polaron, wider than the cell, isn't ruled out."]}, "run_times": {"this_property": ["Our DFT code, r²SCAN single point (8 atoms, 75 k-points): 5 s on 4 vCPUs (Intel Xeon 6975P-C).", "Our DFT code, r²SCAN DFPT Γ-point phonons, permittivity and Born charges with their ground state (8 atoms, 5×5×5 k-mesh, 5×5×5 k-mesh for the density and further k-points of its own for the field's response): 45 s on 16 vCPUs (AMD EPYC).", "pydefect, finite-size charge corrections, 2 runs: 2 s each on 4 vCPUs (AMD EPYC)."]}}